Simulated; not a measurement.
{"formula": "YSc2SnC", "space_group": "P4/mmm", "property": "Mössbauer parameters", "of": {"nucleus": "119Sn"}, "method": {"name": "r²SCAN", "program": "dft", "known_error": "In our tests its isomer shifts missed 27 measured ones by 0.12 mm/s on average, and its splittings were typically a quarter off, and too large for tin(II)."}, "notes": ["The parameters are for atoms at rest. Velocities are for the γ ray of 23.87 keV. The splitting has the sign of eQVzz, for the excited level's tabulated quadrupole moment Q of −132 mb (Stone, IAEA, INDC(NDS)-0833, 2021).", "The isomer shift is against CaSnO₃ or SnO₂, from the density at the nucleus by a straight line that is fitted to the measured shifts of 27 sites. How well it ranks similar crystals hasn't been tested.", "Spin–orbit coupling is left out, which can move the gradients at and beside Sn. In our tests it moved some heavy elements' by next to nothing, and Bi's in Bi₂Se₃ by over half."], "values": {"sites": {"Sn": {"isomer_shift_mm_per_s": 1.65, "quadrupole_splitting_mm_per_s": -0.55, "Vzz_1e21_V_per_m2": 6.67, "asymmetry": 0, "Vzz_axis": "along c"}}}, "structure": {"cell": {"a": 4.565, "c": 4.841}, "sites": [["Y", "1a", 0, 0, 0], ["Sc", "2e", 0, 0.5, 0.5], ["Sn", "1c", 0.5, 0.5, 0], ["C", "1b", 0, 0, 0.5]], "relaxed_in": "r²SCAN", "starting_structure": "a calculated one from the Alexandria database"}, "ground_state": {"method": "r²SCAN", "program": "dft", "energy_above_hull_meV_per_atom": 26, "magnetic_order": "none"}, "notes_on_the_results": {"notes": ["By Löwdin's projections, Sn's valence shell holds 1.38 s and 3.41 p electrons, of which the p orbital along the axis of Vzz holds 1.13 electrons, and the two across it 1.14 each on average. These counts move charge from anions to cations, so they compare only between sites with like neighbours, and to about 0.03 electron. In our tests an imbalance of under 0.2 electron followed the gradient poorly. In a few test crystals an s electron was worth about +3.6 mm/s of shift, and a p electron −0.4."]}, "run_times": {"this_property": ["r²SCAN single point with electric field gradients, 2 runs (5 atoms): 15 s (1,764 k-points) and 30 s (3,920 k-points) on 4 vCPUs (AMD EPYC).", "r²SCAN single point (5 atoms, 864 k-points): 13 s on 4 vCPUs (AMD EPYC).", "Together these used 3.9 vCPU-minutes."]}}